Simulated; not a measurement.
{"property": "core-level binding energies and their shifts (XPS)", "surface": "bare 4H-SiC(11-20)", "species": "Hacac (acetylacetone (enol)), adsorbed whole. 1 of its O is bonded to 1 Si of the surface; 1 of its C is bonded to 1 Si of the surface; 2 of its C are each bonded to 1 C of the surface.", "structure_from": "r²SCAN+rVV10 in our DFT code relaxed it, after a search with a learned potential. It's the lowest structure found in which the adsorbate stays whole, but the search also met a lower product of a reaction. In that functional it lies at -3.81 eV from the clean slab and the free adsorbate.", "series": ["Core levels after adsorption of Hacac on the bare nonpolar faces of hexagonal semiconductors, changing the compound"], "slab": "The slab was cut from the bulk crystal, with 7 atomic layers and a bare, relaxed back. The lowest 3 are held. The best arrangements from annealing with the learned potential PET-MAD-S were at most 0.01 eV lower in DFT. Here its cell has 56 Si, 61 C, 2 O and 8 H in all, on 1.07 nm², which makes 0.93 of the added species per nm².", "definition": "A binding energy is the energy that takes one electron out of that atom's core shell, with the other electrons relaxed and the nuclei held, as in the main line of an X-ray photoelectron spectrum (XPS). It counts from the clean face's vacuum level, with the substrate's own lines held where they are on the clean face, as spectra are aligned in practice. A measured spectrum counts from the sample's Fermi level, and so lies several eV lower, so it's the distances between the lines here, the substrate's included, that compare with one. A shift is this line less the other, so that a positive one is a higher binding energy. Its initial-state part is the change in the depth of the shell's Kohn–Sham level without a hole, and its final-state part is the rest, which is negative where the hole is better screened. Satellites, multiplets and vibrations are left out.", "method": "Plane-wave PAW DFT in VASP 6.6.1, in r²SCAN, HSE06 and PBEsol, all on that one structure, with a cutoff of 450 eV, real-space projectors, Gaussian smearing of 0.05 eV, a shifted 2×2 mesh, and the Coulomb kernel cut off across the vacuum. The PAW files are Si_GW, C, O and H. Each energy is the difference of two self-consistent total energies, with and without the hole (ΔSCF). The hole is spherical and has no spin, and the rest of the core is frozen. The runs have no spin. The electron leaves the slab. Our own classical correction turns the thin slab, with a hole in every cell, into a thick solid with one hole. It treats the hole as a charge in a layered dielectric (after Komsa and Pasquarello, Phys. Rev. Lett. 110, 095505, 2013), whose permittivity is the slab's own answer to a field in r²SCAN. With a hole the bands' fillings are held, with few or no empty bands, so VASP's warnings of too few bands and of their order are expected. The energy is minimised until a step gains under 3 meV, or for at most 16 steps (twice, if those still gain over 30), in PBEsol from the ground state's orbitals, and then in each other functional from the last one's. That aims at the state which grows out of the ground state, though where the hole pulls an empty level down, electrons can drift into it. HSE06 took one point of that mesh, plus r²SCAN's change from there to the whole mesh. Charges are Bader's, from critic2, and count the hole's own. They're only a rough guide to a shift, since a hole makes its atom's basin swell, and the border between two atoms of one element moves easily. So a species' gain of Bader electrons overstates what the hole draws from the slab, most of all where its atom is bonded to the surface. A bond here is a distance within about 0.4 Å of the sum of two covalent radii.", "scale": "The calculation gives only differences, so each functional is made to match one measured line of each element, which no shift depends on: O 1s at 539.9 eV in H2O gas (as given by Ozaki et al., 2016); C 1s at 290.84 eV in CH4 gas (as given by Wang and Chong, 2025); Si 2p3/2 at 107.1 eV in SiH4 gas (our estimate from the 107.3 eV that Ozaki et al., 2016 give for Si 2p, which we take for the doublet's centre).", "known_errors": "Our lab check was on bare and ended faces of Si, Ge, diamond and SiC, small organic molecules on Si and Ge, and bare III–V faces. r²SCAN missed 31 measured shifts between two lines of one element in one sample by 0.12 eV on average, or 25% of their mean size (HSE06 by 0.12 eV and PBEsol by 0.14 eV), and by 0.6 at most, and had the right sign in 24 of the 25 of 0.2 eV or more. It missed 6 distances between lines of unlike elements by 0.17 eV on average, or 0.06% (HSE06 by 0.16 eV and PBEsol by 0.24 eV), and by 0.3 at most. In a change of those from one species or surface to another it missed by 0.23 eV, or 25% of the changes' mean size. That met our own marks. On the molecules by which we chose the PAW files, r²SCAN's shifts differed on average from those of all-electron PySCF, whose whole core relaxes, by 0.03 eV for O (2%; 8 molecules; 0.05 eV in the final-state part alone), 0.05 eV for C (1%; 10 molecules; 0.03 eV in the final-state part alone) and 0.18 eV for Si (7%; 6 molecules; 0.11 eV in the final-state part alone). In tests on a few insulators and semiconductors, a line moved by 0.03 eV on average and 0.16 at most with the holes twice as far apart, at the same coverage (21 holes, in PBEsol); by 0.03 eV on average and 0.10 at most with a thicker slab (9 holes, in PBEsol); by 0.01 eV on average and 0.08 at most with a finer k-mesh (15 holes, in PBEsol); by 0.03 eV on average and 0.13 at most with a cutoff of 600 eV and exact projectors (9 holes, in r²SCAN). Between our thin slabs of one compound, the distance of the substrate's own lines from each other varies by up to about 0.4 eV (0.7 in SrTiO₃). No shift of a surface species from a free molecule was checked against measurements, and such a one also has the error of the face's vacuum level. The lines are for this coverage, and include the field of the species in the other cells. In three PBEsol tests outside metals, a quarter of the coverage moved a line by 0.14 to 0.37 eV, or 14 to 27% of the species' change to the vacuum level. A line also depends on its structure: bonds 0.02 Å shorter moved one molecule's Hf 4f by 0.22 eV.", "substrate": {"about": "Its own lines are of a hole on one atom near the clean slab's middle, which is only 5 Å under its outermost atoms, moved by their initial-state shifts to the mean of that element's atoms there.", "binding_energy_eV": {"Si 2p3/2": {"r²SCAN": 105.53, "HSE06": 105.56, "PBEsol": 105.57}, "C 1s": {"r²SCAN": 287.81, "HSE06": 287.9, "PBEsol": 288.1}}, "standard_deviation_of_those_atoms'_levels_in_r²SCAN_eV": {"Si": 0.1, "C": 0.08}, "electronic_permittivity_in_the_slab's_middle_in_r²SCAN": 7.4, "change_of_the_vacuum_level_from_the_clean_face's_in_r²SCAN_eV": -0.35}, "lines": [{"line": "O 1s", "atom": "O1", "which_is": "O in Hacac, bonded to C, and to Si of the surface", "atoms_like_it_with_itself": 1, "bond_lengths_ang": {"C": [1.41], "surface Si": [1.67]}, "height_over_the_clean_face's_outermost_heavy_atom_ang": 1.1, "binding_energy_eV": {"r²SCAN": 536.5, "HSE06": 536.43, "PBEsol": 536.64}, "shifts": [{"from": "free Hacac's O bonded to C", "eV": {"HSE06": -0.76, "PBEsol": -0.69}, "initial-state_part_in_r²SCAN_eV": 0.85, "final-state_part_in_r²SCAN_eV": -1.56}], "in_r²SCAN": {"bader_charge_without_and_with_the_hole_e": [-1.41, -0.82], "species'_gain_of_bader_electrons_with_the_hole": 0.35, "correction_for_the_hole's_images_already_included_eV": 3.04}}, {"line": "C 1s", "atom": "C2", "which_is": "C in Hacac, bonded to O and 2 C, and to C of the surface", "atoms_like_it_with_itself": 2, "bond_lengths_ang": {"O": [1.44], "C": [1.53, 1.57], "surface C": [1.61]}, "height_over_the_clean_face's_outermost_heavy_atom_ang": 1.5, "binding_energy_eV": {"r²SCAN": 291.83, "HSE06": 291.92, "PBEsol": 291.93}, "shifts": [{"from": "the substrate's own line", "eV": {"r²SCAN": 4.03, "HSE06": 4.02, "PBEsol": 3.83}, "initial-state_part_in_r²SCAN_eV": 3.21, "final-state_part_in_r²SCAN_eV": 0.82}, {"from": "free Hacac's C bonded to O and 2 C (the mean of 2 such atoms, at 292.87 eV in r²SCAN)", "eV": {"r²SCAN": -1.03, "HSE06": -1.12, "PBEsol": -0.92}, "initial-state_part_in_r²SCAN_eV": 0.9, "final-state_part_in_r²SCAN_eV": -1.93}], "in_r²SCAN": {"bader_charge_without_and_with_the_hole_e": [0.54, -0.44], "range_of_the_like_atoms'_initial-state_shifts_from_this_one_eV": [0.0, 0.06], "correction_for_the_hole's_images_already_included_eV": 3.12}}, {"line": "C 1s", "atom": "C3", "which_is": "C in Hacac, bonded to H and 2 C, and to Si of the surface", "atoms_like_it_with_itself": 1, "bond_lengths_ang": {"H": [1.09], "C": [1.57, 1.59], "surface Si": [1.92]}, "height_over_the_clean_face's_outermost_heavy_atom_ang": 1.4, "binding_energy_eV": {"r²SCAN": 289.03, "HSE06": 289.09, "PBEsol": 289.21}, "shifts": [{"from": "the substrate's own line", "eV": {"r²SCAN": 1.22, "HSE06": 1.19, "PBEsol": 1.11}, "initial-state_part_in_r²SCAN_eV": 0.59, "final-state_part_in_r²SCAN_eV": 0.63}, {"from": "free Hacac's C bonded to H and 2 C", "eV": {"r²SCAN": -1.11, "HSE06": -1.07, "PBEsol": -1.03}, "initial-state_part_in_r²SCAN_eV": 0.9, "final-state_part_in_r²SCAN_eV": -2.01}], "in_r²SCAN": {"bader_charge_without_and_with_the_hole_e": [-0.67, -1.26], "species'_gain_of_bader_electrons_with_the_hole": 0.47, "correction_for_the_hole's_images_already_included_eV": 3.1}}, {"line": "O 1s", "atom": "O4", "which_is": "O in Hacac, bonded to H and C", "atoms_like_it_with_itself": 1, "bond_lengths_ang": {"H": [0.98], "C": [1.44]}, "height_over_the_clean_face's_outermost_heavy_atom_ang": 2.0, "binding_energy_eV": {"r²SCAN": 536.93, "HSE06": 536.91, "PBEsol": 537.03}, "shifts": [{"from": "free Hacac's O bonded to H and C", "eV": {"r²SCAN": -1.76, "HSE06": -1.75, "PBEsol": -1.69}, "initial-state_part_in_r²SCAN_eV": 0.14, "final-state_part_in_r²SCAN_eV": -1.9}], "in_r²SCAN": {"bader_charge_without_and_with_the_hole_e": [-1.19, -0.75], "species'_gain_of_bader_electrons_with_the_hole": 0.4, "correction_for_the_hole's_images_already_included_eV": 3.14}}, {"line": "C 1s", "atom": "C5", "which_is": "C in Hacac, bonded to 3 H and C", "atoms_like_it_with_itself": 2, "bond_lengths_ang": {"H": [1.08, 1.09, 1.09], "C": [1.53]}, "height_over_the_clean_face's_outermost_heavy_atom_ang": 2.5, "binding_energy_eV": {"r²SCAN": 289.5, "HSE06": 289.49, "PBEsol": 289.54}, "shifts": [{"from": "the substrate's own line", "eV": {"r²SCAN": 1.69, "HSE06": 1.59, "PBEsol": 1.44}, "initial-state_part_in_r²SCAN_eV": 0.1, "final-state_part_in_r²SCAN_eV": 1.59}, {"from": "free Hacac's C bonded to 3 H and C (the one at 291.21 eV in r²SCAN, 1.49 Å from its heavy neighbour)", "eV": {"HSE06": -1.75, "PBEsol": -1.66}, "initial-state_part_in_r²SCAN_eV": -0.05, "final-state_part_in_r²SCAN_eV": -1.66}], "in_r²SCAN": {"bader_charge_without_and_with_the_hole_e": [0.01, -1.11], "species'_gain_of_bader_electrons_with_the_hole": 0.33, "range_of_the_like_atoms'_initial-state_shifts_from_this_one_eV": [0.0, 0.17], "correction_for_the_hole's_images_already_included_eV": 3.35}}, {"line": "Si 2p3/2", "atom": "Si6", "which_is": "surface Si bonded to 3 C, and to O of the species", "atoms_like_it_with_itself": 1, "bond_lengths_ang": {"C": [1.8, 1.86, 1.91], "species O": [1.67]}, "height_over_the_clean_face's_outermost_heavy_atom_ang": -0.1, "binding_energy_eV": {"r²SCAN": 105.51, "HSE06": 105.53, "PBEsol": 105.52}, "shifts": [{"from": "the substrate's own line", "eV": {"r²SCAN": -0.03, "HSE06": -0.04, "PBEsol": -0.05}, "initial-state_part_in_r²SCAN_eV": -0.32, "final-state_part_in_r²SCAN_eV": 0.29}], "in_r²SCAN": {"bader_charge_without_and_with_the_hole_e": [2.89, 2.23], "correction_for_the_hole's_images_already_included_eV": 2.88}}, {"line": "C 1s", "atom": "C7", "which_is": "surface C bonded to 3 Si, and to C of the species", "atoms_like_it_with_itself": 1, "bond_lengths_ang": {"Si": [1.83, 1.89, 1.9], "species C": [1.62]}, "height_over_the_clean_face's_outermost_heavy_atom_ang": 0.0, "binding_energy_eV": {"r²SCAN": 288.23, "HSE06": 288.34, "PBEsol": 288.5}, "shifts": [{"from": "the substrate's own line", "eV": {"r²SCAN": 0.42, "HSE06": 0.44, "PBEsol": 0.4}, "initial-state_part_in_r²SCAN_eV": 0.31, "final-state_part_in_r²SCAN_eV": 0.11}], "in_r²SCAN": {"bader_charge_without_and_with_the_hole_e": [-2.1, -2.0], "correction_for_the_hole's_images_already_included_eV": 2.91}}, {"line": "C 1s", "atom": "C8", "which_is": "surface C bonded to 3 Si, and to C of the species", "atoms_like_it_with_itself": 1, "bond_lengths_ang": {"Si": [1.84, 1.87, 2.0], "species C": [1.61]}, "height_over_the_clean_face's_outermost_heavy_atom_ang": 0.1, "binding_energy_eV": {"r²SCAN": 288.9, "HSE06": 289.03, "PBEsol": 289.13}, "shifts": [{"from": "the substrate's own line", "eV": {"r²SCAN": 1.09, "HSE06": 1.13, "PBEsol": 1.02}, "initial-state_part_in_r²SCAN_eV": 1.08, "final-state_part_in_r²SCAN_eV": 0.01}], "in_r²SCAN": {"bader_charge_without_and_with_the_hole_e": [-2.06, -1.99], "correction_for_the_hole's_images_already_included_eV": 2.91}}, {"line": "Si 2p3/2", "atom": "Si9", "which_is": "surface Si bonded to 3 C, and to C of the species", "atoms_like_it_with_itself": 1, "bond_lengths_ang": {"C": [1.82, 1.87, 1.89], "species C": [1.92]}, "height_over_the_clean_face's_outermost_heavy_atom_ang": -0.1, "binding_energy_eV": {"r²SCAN": 105.15, "HSE06": 105.17, "PBEsol": 105.2}, "shifts": [{"from": "the substrate's own line", "eV": {"r²SCAN": -0.39, "HSE06": -0.39, "PBEsol": -0.37}, "initial-state_part_in_r²SCAN_eV": -0.52, "final-state_part_in_r²SCAN_eV": 0.13}], "in_r²SCAN": {"bader_charge_without_and_with_the_hole_e": [2.73, 1.74], "correction_for_the_hole's_images_already_included_eV": 2.91}}], "agreement_of_the_functionals": {"shifts_whose_sign_they_agree_on": 11, "shifts_whose_sign_they_disagree_on": 0, "other_shifts_within_0.1_eV_of_zero_in_one_or_more": 1, "their_mean_span": "0.11 eV, or 8% of the shifts' mean size"}, "clean_face's_top_atoms'_binding_energies_in_r²SCAN_eV": ["C bonded to 3 Si, 0.0 Å deep: 287.25", "Si bonded to 3 C, 0.3 Å deep: 105.29", "Si bonded to 4 C, 1.5 Å deep: 105.42", "C bonded to 4 Si, 1.5 Å deep: 287.97"], "structure": {"about": "In Å, with z along the outward normal. The atoms with lines are numbered, and the rest of the species and the slab's nearest atoms follow.", "cell_ang": [[10.652, 0.0, 0.0], [0.0, 10.068, 0.0], [0.0, 0.0, 23.0]], "atoms": ["O1 0.00 0.00 0.00", "C2 -0.35 2.84 0.35", "C3 1.09 2.23 0.26", "O4 -0.21 4.16 0.92", "C5 -1.22 2.17 1.41", "Si6 -1.15 -0.27 -1.17", "C7 2.23 0.54 -1.15", "C8 -1.15 3.05 -1.04", "Si9 2.31 2.43 -1.21", "C 1.91 0.06 1.36", "C 1.25 0.65 0.12", "H 2.09 -1.01 1.21", "H 1.26 0.20 2.22", "H 2.87 0.55 1.55", "H 1.55 2.52 1.20", "H -1.57 1.18 1.14", "H -0.66 2.11 2.34", "H -2.09 2.82 1.58", "H 0.49 4.64 0.43", "C -1.25 -2.06 -1.19", "C 4.01 3.04 -1.12", "Si 3.87 -0.27 -1.33", "Si -1.05 4.86 -1.36", "C -2.84 0.51 -1.22", "C 1.41 3.03 -2.74", "Si -2.81 2.24 -1.33", "Si 1.41 -0.13 -2.73", "C -0.33 0.48 -2.73", "C 0.56 -4.50 -1.26", "Si -0.32 2.35 -2.71", "Si 0.34 -2.76 -1.43", "Si -2.12 -2.67 -2.65", "Si 4.95 2.38 -2.57", "Si 1.45 -5.17 -2.72", "Si 2.34 2.38 -4.24", "Si 4.25 4.77 -1.36", "Si -1.25 -0.16 -4.24", "C 2.34 0.48 -4.24", "Si -3.87 -0.13 -2.60", "C 1.45 -2.01 -2.70", "C 4.97 0.50 -2.61", "C -2.13 5.50 -2.69", "C 4.08 -2.01 -1.11"]}, "run_times": ["the ground state of a slab in VASP, in PBEsol and then r²SCAN, with its answer to a field (127 atoms): 561 s on 16 vCPUs (Intel Xeon).", "the ground state of a slab in VASP, in PBEsol and then r²SCAN and then HSE06 (127 atoms): 1,092 s on 16 vCPUs (AMD EPYC).", "a core hole of a slab in VASP, in PBEsol and then r²SCAN, 9 runs (127 atoms): 232 to 518 s each on 16 vCPUs (AMD EPYC, Intel Xeon).", "a core hole of a slab in VASP, in PBEsol and then r²SCAN and then HSE06, 9 runs (127 atoms): 541 to 1,145 s each on 16 vCPUs (AMD EPYC, Intel Xeon)."]}